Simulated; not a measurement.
{"step": "ScCl3* → ScCl2* + Cl*", "covered_by": "CH3*, 10 in the cell, or 8.6 a nm²", "face": "Al₃Sc(111)", "about": "Part of a network of reactions for the thermal atomic layer deposition of Al3Sc on itself. The slab was cut from the crystal at rev-vdW-DF2's lattice (a = 4.094 Å), and is 7.3 Å thick, with its lowest 50% of atoms held and Al and Sc outermost. In rev-vdW-DF2 it had the lowest surface energy of 9 endings of 5 low-index faces that aren't polar, each in its smallest cell, at chemical potentials midway between those of the film's equilibria with its two neighbouring solids. In rev-vdW-DF2's tests of this slab with Cl, CO and an adatom, a finer k-mesh than the energies' moved an energy of adsorption by up to 0.03 eV (2.3%), a wider cell (where the site was the same) by 0.04 eV (2.8%), and more held layers by 0.11 eV (7.6%), where the percentages are of those energies' mean size.", "method": "Plane-wave PAW DFT in our DFT code. rev-vdW-DF2 made the structures and vibrations, from starts that learned potentials proposed, and r²SCAN+rVV10, optB88-vdW and RPBE are single points on those structures. optB88-vdW is close kin to rev-vdW-DF2, so their agreement shows little. RPBE has no dispersion, so it binds large fragments too weakly, to the slab and to each other. A star marks what is adsorbed. Energies are electronic, with no zero-point energy unless they say so. PET-MAD ran with D3 dispersion. The slab is Al48Sc16, with its lowest 32 atoms held, in a cell of 1.16 nm² by 25 Å, with a dipole correction. Its k-mesh is 2×2 shifted for structures and 3×3 shifted for energies, which are extrapolated from a Gaussian smearing of 0.2 eV. Each energy had a search for lower electronic states. rev-vdW-DF2's also tested for a magnet, and the other methods have spin only where it found one. In a bond or a structure the slab's atoms are marked (s) and the layer's (l), and z is from the slab's highest atom under the layer alone. Atoms count as bonded within 1.22 times the sum of their covalent radii plus 0.1 Å, and hollows of different stacking aren't told apart. Wavenumbers are with the slab held still, so by the reduced mass the stretch of a bond to one of its atoms is too low, by up to about half where that atom is much the lighter. The layer is held still too, so the stretch of a heavy atom's bond to one of its light atoms can be several times too low. The layer's copies are spectators, and whatever the equation names is added to them. Every structure has that same count, which stay whole on the slab but are arranged anew, and its energy is taken against the layer alone, as its own search arranged it, which needn't be the lowest way. What is added can squeeze the spectators into the rest of a small cell, which can cost more than on a wide face at this coverage. Only a metal atom that is added, bare or in a complex, may bond to spectators, and not if one of its ligands is their like. Any other bond to one counts as another species, and so as another step. Whether such a layer would form, or last at a process's temperature, isn't tested here. Each reactant and product is at its lowest found, in a cell of its own with the whole layer. But ScCl3* was sought by landing the free molecule, so a lower form may lie behind a barrier. A path may pass through such a form, and the values still count from the given one.", "the_layer_alone_in_rev-vdW-DF2": {"copies_by_their_bonds": {"C to 1 Al and 1 Sc": 10}}, "search": "The learned potential PET-MAD began 18 scans and 40 guesses with the bonds half made, tried tops in 80 further arrangements of the spectators, and refined the lowest. DFT tried 2 of its lowest paths, and a lower one may exist. Moves between sites, of the spectators too, are taken to be faster than the step.", "known_errors": ["Against 15 barriers of small molecules on Ru, Rh, Ir and NiAl, derived from measurements (three are those of functionals that match molecular beams, one of them RPBE), the mean absolute error was 0.41 eV (46% of the mean size) in rev-vdW-DF2, 0.50 (55%) in r²SCAN+rVV10, 0.35 (39%) in optB88-vdW and 0.16 (18%) in RPBE. On average rev-vdW-DF2 put the 7 from the gas 0.56 eV (77%) too low, the 5 splittings on the surface 0.29 eV (31%) too low and the 3 recombinations 0.28 eV (22%) too high. In rev-vdW-DF2, 29 differences between them of over 0.2 eV (0.87 on average) were 58% off, and 86% had the right sign. So rev-vdW-DF2 missed our pass mark (0.2 eV and 25%, with differences under 50% off and 85% right in sign). RPBE met it. Trends between faces are barely tested. No measured case had a halogen, a precursor or a large ligand, or was on Mo or a silicide.", "In all 26 whole reactions that were checked against tabulated enthalpies (of metal halides, carbonyls and RuO₄), all four methods put the way from the gaseous precursor to the film too far uphill, by a mean 1.6 to 1.9 eV a molecule (47% to 57% of the mean size). Their spread doesn't show this error, and how it's shared among the steps is unknown.", "That check is of clean faces. Among spectators only two values were checked, water's binding among O on Ru and CO's barrier to burning among O on Rh (with 0.44 of a layer, against the measured 0.5), and the mean absolute error was 0.18 eV (20% of the mean size) in rev-vdW-DF2, 0.33 (37%) in r²SCAN+rVV10, 0.18 (21%) in optB88-vdW and 0.27 (30%) in RPBE. These are too few for a pass.", "A lower arrangement may exist. A fragment that is no step's reactant has seldom had such a start.", "Of 161 random states and tops on covered faces, a search twice as long from another seed found one lower by over 0.1 eV for 29 (18%), by 1.12 eV at most, and only a higher one for 25. It found one for 1 of the 2 that had none.", "In 14 random cases with no spin in the narrower cells, VASP's r²SCAN+rVV10 gave the saddles' heights over their two ends within 0.008 eV of this program's on average (1.0% of their mean size), and 0.04 eV at worst."], "outcome": "On the lowest proposed path DFT couldn't converge this step's saddle, so the barrier is only an estimate, which may be too high or too low. The top is no stationary point: DFT relaxed it with its reacting coordinates held where PET-MAD's path was highest, and with springs on any other bond within the adsorbate that was about to part. ", "top_above_the_reactants_eV": {"clean": {"rev-vdW-DF2": 0.69, "r²SCAN+rVV10": 0.73, "optB88-vdW": 0.72, "RPBE": 0.7}}, "top_above_the_free_molecule_eV": {"clean": {"rev-vdW-DF2": -2.28, "r²SCAN+rVV10": -2.38, "optB88-vdW": -2.34, "RPBE": -1.12}}, "in_rev-vdW-DF2": {"apart": {"ScCl3*": "it lies clear of the slab; Sc to a spectator's C"}, "at_the_top": {"bonds_to_the_slab_Å": {"Sc1–Al(s)": [3.31], "Cl2–Al(s)": [2.46]}, "own_bonds_Å": {"Sc1–Cl3": 2.31, "Sc1–Cl4": 2.32}, "bader_charge_e": -0.29, "bader_charges_e": {"Sc1": 1.73, "Cl2": -0.79, "Cl3": -0.62, "Cl4": -0.62}, "work_function_eV": {"the_layer_alone": 3.47, "with_it": 4.59}, "wavenumbers_cm-1": "51i 53 75 82 98 101 137 148 169 180 375 392", "to_the_nearest_spectators_Å": ["Sc1–C(l) 2.39", "Sc1–H(l) 2.13", "Cl2–H(l) 2.31", "Sc1–H(l) 2.51"]}}, "notes": ["ScCl3* is bound differently on the clean face (Sc to 3 Al; Cl to 1 Sc (×3)), so the two faces' values are of unlike states.", "The two faces' tops are bound in unlike ways, so their difference includes a change of path."], "doubts": ["The barrier to getting through the layer from the gas has no estimate here, and may be what limits this step."], "run_times": ["a search for a fragment's layers with the learned potential PET-MAD (128 atoms): 4,426 s on 16 vCPUs (AMD EPYC).", "anneals by molecular dynamics, and relaxations with a learned potential, and not DFT (104 atoms): 67 s on one shared H100.", "relaxations with a learned potential, and not DFT (104 atoms): 1 s on one shared H100.", "rev-vdW-DF2 relaxation of a slab in our DFT code, 5 runs (104 atoms): 49 to 267 s each on 16 vCPUs (AMD EPYC, Intel Xeon).", "rev-vdW-DF2 single point on a slab in our DFT code, with a search for lower electronic states, 3 runs (104 to 108 atoms): 62 to 230 s each on 16 vCPUs (AMD EPYC, Intel Xeon).", "a search for a fragment's poses with the learned potential PET-MAD (68 atoms): 501 s on 16 vCPUs (AMD EPYC).", "a search for a step's saddles with the learned potential PET-MAD, 2 runs (68 to 108 atoms): 467 to 2,720 s each on 16 vCPUs (AMD EPYC).", "a search for a fragment's poses among spectators with the learned potential PET-MAD (108 atoms): 513 s on 16 vCPUs (AMD EPYC).", "rev-vdW-DF2 search for a saddle and its ends in our DFT code, with the learned potential PET-MAD choosing the steps (108 atoms): 1,082 s on 16 vCPUs (AMD EPYC).", "r²SCAN+rVV10 single point on a slab in our DFT code, with a search for lower electronic states, 2 runs (104 to 108 atoms): 82 to 99 s each on 16 vCPUs (AMD EPYC).", "optB88-vdW single point on a slab in our DFT code, with a search for lower electronic states, 2 runs (104 to 108 atoms): 35 to 54 s each on 16 vCPUs (AMD EPYC, Intel Xeon).", "RPBE single point on a slab in our DFT code, with a search for lower electronic states, 2 runs (104 to 108 atoms): 25 to 38 s each on 16 vCPUs (AMD EPYC).", "rev-vdW-DF2 force constants of an adsorbate by finite differences in our DFT code (108 atoms): 632 s on 16 vCPUs (Intel Xeon)."]}